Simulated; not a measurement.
{"formula": "Fe2V3P6O24Te", "space_group": "P1", "property": "refractive index and optical absorption", "method": {"name": "r²SCAN+U by independent particles, moved to HSE06's gap, without excitons, local fields, phonons or spin–orbit coupling", "program": "dft", "known_error": "We have no test on magnets, and in our tests on 54 other crystals with direct gaps over 1.2 eV, it missed the refractive index measured below the gap by 3% on average."}, "notes": ["HSE06 can hold up moments and open a false gap in a compound that is really a metal, as many with one d electron or a mixed valence are.", "The onsets share the error of HSE06's gap. In our tests on 44 magnetic insulators of 3d metals, HSE06 missed the measured gap, mostly an edge of absorption, by 0.7 eV on average, and was usually too wide.", "The remaining notes are on the crystal's structure and ground state.", "In our tests on oxides, the gap in r²SCAN with a U missed measured ones by 0.5 eV on average, and was about as often too wide as too narrow.", "r²SCAN+U can choose the wrong magnetic order, or give one to a crystal that really has none.", "With a U, an order of the d orbitals can distort a crystal far more than it really does."], "caution": "Some of these results are doubtful; see the notes after them.", "values": {"refractive_index_at_long_wavelengths": 1.89, "electronic_permittivity": 3.56, "refractive_index_at_589_nm": 1.74, "refractive_index_at_589_nm_by_polarisation": {"at 55° from a": 1.58, "at 62° from c": 1.72, "at 26° from b": 1.91}, "birefringence_at_long_wavelengths": 0.034, "birefringence_at_589_nm": 0.331, "abbe_number": null, "onset_of_direct_absorption_at_1_per_μm_eV": 1.81, "onset_above_band_gap_eV": 0.0, "onset_of_direct_absorption_at_10_per_μm_eV": 1.81, "direct_absorption_at_589_nm_per_μm": 0.47, "efficiency_of_an_ideal_solar_cell_0.5_μm_thick_by_direct_absorption_percent": 15.9}, "structure": {"cell": {"a": 8.424, "b": 8.489, "c": 8.495, "alpha": 61.22, "beta": 61.69, "gamma": 61.45}, "sites": [["Fe", "1a", 0, 0, 0], ["Fe", "1a", 0.5001, 0.4968, 0.5061], ["V", "1a", 0.3526, 0.3571, 0.3559], ["V", "1a", 0.6481, 0.6493, 0.6476], ["V", "1a", 0.8607, 0.8618, 0.8611], ["P", "1a", 0.0502, 0.465, 0.7493], ["P", "1a", 0.2543, 0.9435, 0.558], ["P", "1a", 0.4608, 0.7492, 0.0476], ["P", "1a", 0.5544, 0.2539, 0.9394], ["P", "1a", 0.7506, 0.0487, 0.4608], ["P", "1a", 0.9379, 0.5537, 0.2562], ["O", "1a", 0.016, 0.6177, 0.815], ["O", "1a", 0.0539, 0.2673, 0.9157], ["O", "1a", 0.0967, 0.9389, 0.7502], ["O", "1a", 0.1036, 0.4833, 0.3244], ["O", "1a", 0.1904, 0.9432, 0.417], ["O", "1a", 0.2442, 0.4384, 0.5929], ["O", "1a", 0.2609, 0.9148, 0.0552], ["O", "1a", 0.3187, 0.1096, 0.4911], ["O", "1a", 0.4178, 0.7509, 0.5864], ["O", "1a", 0.4204, 0.1944, 0.9214], ["O", "1a", 0.4312, 0.5886, 0.2386], ["O", "1a", 0.4735, 0.3139, 0.1092], ["O", "1a", 0.5052, 0.6909, 0.8824], ["O", "1a", 0.5908, 0.4182, 0.7495], ["O", "1a", 0.5919, 0.2412, 0.4329], ["O", "1a", 0.6137, 0.8116, 0.0204], ["O", "1a", 0.6918, 0.886, 0.4981], ["O", "1a", 0.7443, 0.585, 0.416], ["O", "1a", 0.7488, 0.0941, 0.9418], ["O", "1a", 0.8144, 0.0133, 0.6167], ["O", "1a", 0.8881, 0.5087, 0.6841], ["O", "1a", 0.9178, 0.0589, 0.2632], ["O", "1a", 0.9356, 0.4105, 0.1969], ["O", "1a", 0.9416, 0.7437, 0.0939], ["Te", "1a", 0.1522, 0.153, 0.1485]], "relaxed_in": "r²SCAN+U (U = 2.5 eV on Fe and 1 eV on V)", "starting_structure": "a calculated one from the Materials Project"}, "ground_state": {"method": "r²SCAN+U", "program": "dft", "energy_above_hull_meV_per_atom": 49, "magnetic_order": "antiferromagnetic", "kind_of_order_is_decided_in_this_method": false}, "notes_on_the_results": {"notes": ["Every transition is moved up by 1.21 eV, which makes the least direct gap 1.81 eV, as in HSE06. That is also its band gap.", "The transition across r²SCAN+U's least direct gap is weak: its Kane energy 2|p|²/m is 0.02 eV, as a mean over polarisations. No transition at that point up to 3.0 eV higher has a mean Kane energy of 1 eV. But absorption is strong just above that gap, so the transition across the least direct gap doesn't describe the edge.", "The polarisations' onsets lie close together: their spread, from where one reaches 1 per μm to where all do, is 0.01 eV.", "Up to 9 eV, the mean ε₂, smoothed by 0.1 eV, has 5 peaks, of which the lowest in energy and the most prominent are 0.42 at 2.9 eV, 2.1 at 5.2 eV, 2.8 at 6.6 eV and 2.3 at 7.6 eV.", "Light of 589 nm lies above the direct gap, so the index there is the real part of a complex one, which we haven't tested and which can change fast with the wavelength. The mean index rises by 0.1807 from 656 to 486 nm, for an Abbe number of 4.1, which doesn't count, since the crystal absorbs at or near those wavelengths.", "Sunlight (AM1.5G) offers 19.5 mA/cm² above the band gap of 1.81 eV, of which a film 500 nm thick on a mirror, with no reflection at its front, absorbs 11.6. With only the radiative loss of a perfect absorber with that gap, a film's efficiency would be 15.9%. That is as uncertain as the absorption near the edge.", "The shift exceeds the gap that it corrects, so the strength of the absorption near the edge is uncertain. Where that absorption is strong, the index is uncertain too, even at long wavelengths. In a magnet one shift for all transitions is crude, and those within an ion's own shell, which colour many such crystals, are missing. If p, d or f levels of Te form a band edge, spin–orbit coupling mixes them, which can brighten a weak or forbidden transition, though not one that parity forbids.", "The remaining notes are on the crystal's structure and ground state.", "The crystal's relaxation began in space group R3 with 36 atoms in the primitive cell, and didn't keep that symmetry.", "The magnetic order is undecided, since the lowest states are too close to rank with confidence."]}, "run_times": {"this_property": ["HSE06 single point with band energies (72 atoms, 4 k-points, bands at 5 k-points, spin-polarised): 3.0 min on 32 vCPUs (AMD EPYC).", "r²SCAN+U single point with independent-particle optics (72 atoms, 60 k-points, 30-point k-mesh for the optics, 508 bands, k·p interpolation between the k-points, spin-polarised): 10 min on 16 vCPUs (AMD EPYC).", "r²SCAN+U single point with independent-particle optics (72 atoms, 60 k-points, 1 k-point for the optics, 139 empty bands, spin-polarised): 59 min on 16 vCPUs (AMD EPYC).", "Together these used 20 vCPU-hours."]}}